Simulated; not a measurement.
{"formula": "MgZn4O5", "space_group": "P3m1", "property": "a calculation that gave no result", "of": {"calculation": "the study of a defect", "settings": {"put": "Cr", "on": "Mg", "light": true}}, "method": {"name": "the study of a defect, for the crystal as relaxed in r²SCAN", "program": "VASP 6.6.1"}, "notes": ["The remaining notes are on the crystal's structure and ground state.", "The gap of an oxide of Zn, Cd, In or tetravalent Sn in r²SCAN is often half the real one."], "structure": {"cell": {"a": 3.245, "c": 25.895}, "sites": [["Mg", "1a", 0, 0, 0], ["Mg", "1a", 0, 0, 0.1993], ["Zn", "1a", 0, 0, 0.3981], ["Zn", "1a", 0, 0, 0.5985], ["Zn", "1a", 0, 0, 0.799], ["Zn", "1b", "1/3", "2/3", 0.0984], ["Zn", "1b", "1/3", "2/3", 0.2978], ["Zn", "1b", "1/3", "2/3", 0.4983], ["Zn", "1b", "1/3", "2/3", 0.6988], ["Zn", "1b", "1/3", "2/3", 0.8992], ["O", "1a", 0, 0, 0.1229], ["O", "1a", 0, 0, 0.3215], ["O", "1a", 0, 0, 0.522], ["O", "1a", 0, 0, 0.7224], ["O", "1a", 0, 0, 0.9235], ["O", "1b", "1/3", "2/3", 0.0221], ["O", "1b", "1/3", "2/3", 0.2214], ["O", "1b", "1/3", "2/3", 0.4218], ["O", "1b", "1/3", "2/3", 0.6222], ["O", "1b", "1/3", "2/3", 0.8227]], "relaxed_in": "r²SCAN", "starting_structure": "a calculated one from the Materials Project"}, "ground_state": {"method": "r²SCAN", "program": "our DFT code", "energy_above_hull_meV_per_atom": 22, "magnetic_order": "none"}, "notes_on_the_results": {"notes": ["Its levels aren't settled, since at a charge of +4 and +2 a run didn't finish or didn't settle."]}, "run_times": {"this_calculation": ["Our DFT code, r²SCAN single point (20 atoms, 49 k-points): 9 s on 4 vCPUs (AMD EPYC).", "Our DFT code, HSE06 single point (20 atoms, 144 k-points): 2.2 min on 16 vCPUs (AMD EPYC).", "Our DFT code, r²SCAN single point with band energies (20 atoms, 144 k-points, bands at 4 k-points): 19 s on 4 vCPUs (AMD EPYC).", "Our DFT code, r²SCAN DFPT Γ-point phonons, permittivity and Born charges with their ground state (20 atoms, 144 k-points, further k-points of its own for the field's response): 92 s on 16 vCPUs (AMD EPYC)."]}}